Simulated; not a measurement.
{"formula": "VMn3Ga2C2", "space_group": "P3m1", "property": "relaxed structure and formation energy", "method": {"name": "r²SCAN", "program": "dft", "known_error": "On magnetic metals in our tests, it missed measured formation enthalpies by 0.08 eV per atom and volumes by 2% on average. Its competing phases and elements may have used any of our builds. Put on one zero, their energies agreed within 0.13 meV per atom in nine of ten, but about one magnetic run in fifty ended in another state."}, "notes": ["A learned potential took the relaxation's first steps, and DFT finished it. No distortion of lower symmetry was looked for, except any that an order of spins or orbitals brings, so the crystal may be unstable against one.", "The hull is built from a list of measured and predicted phases of these elements, in the same method. Most of those were relaxed by a learned potential and then loosely by DFT, which in a few left the potential's cell as it was.", "In our tests the cohesive energies of 22 transition metals missed by 0.4 eV per atom on average, and a compound carries its elements' errors in proportion.", "The states at the Fermi level are averaged over about 0.1 eV.", "A label such as Mn1 counts that element's sites, in the structure's order.", "Our list of phases has no other structure of this formula, so none was compared.", "r²SCAN can give a metal moments that are too large, or that the real one lacks, and can choose the wrong order."], "caution": "Some of these results are doubtful; see the notes after them.", "values": {"formation_energy_eV_per_atom": -0.272, "energy_above_hull_meV_per_atom": 26, "cohesive_energy_eV_per_atom": 4.68, "band_gap_eV": 0.0, "states_at_fermi_level_per_eV_per_atom": 0.26, "unenhanced_sommerfeld_coefficient_mJ_per_K2_per_mol_of_atoms": 0.6, "density_g_per_cm3": 6.83, "volume_Å3_per_atom": 11.52, "magnetic_order": "antiferromagnetic", "kind_of_order_is_decided_in_this_method": false, "net_moment_μB_per_formula_unit": 0.0, "dimensions_of_bonding": 3, "is_polar": true, "nearest_neighbours_Å": {"Mn–C": 1.98, "V–C": 2.0, "Mn–Ga": 2.65}, "neighbours": {"V": "3 C at 2.00 Å, 3 Ga at 2.68 Å, 3 Mn at 2.75 Å and 6 V at 2.91 Å", "Mn1 and Mn2": "3 C at 1.98 to 1.99 Å, 3 Ga at 2.66 to 2.67 Å and 9 Mn at 2.70 to 2.91 Å", "Mn3": "3 C at 2.00 Å, 3 Ga at 2.65 Å, 3 V at 2.75 Å and 6 Mn at 2.91 Å", "Ga1": "6 Mn (3 at 2.65 and 3 at 2.66 Å) and 6 Ga at 2.91 Å [anticuboctahedron]", "Ga2": "3 Mn at 2.67 Å, 3 V at 2.68 Å and 6 Ga at 2.91 Å [anticuboctahedron]", "C1": "6 Mn (3 at 1.98 and 3 at 1.99 Å) [CMn₆ octahedron, angles 86 to 94°]", "C2": "3 Mn at 2.00 Å and 3 V at 2.00 Å [CMn₃V₃ octahedron, angles 87 to 93°]"}, "lowest_mixture_of_other_formulas": [{"formula": "Mn2GaC", "space_group": "P6_3/mmc", "share_of_atoms": 0.5, "formation_energy_eV_per_atom": -0.173, "structure_is_by_analogy": true}, {"formula": "MnGa", "space_group": "P4/mmm", "share_of_atoms": 0.25, "formation_energy_eV_per_atom": -0.236, "structure_is_from": "the Materials Project"}, {"formula": "V6C5", "space_group": "P3_112", "share_of_atoms": 0.229, "formation_energy_eV_per_atom": -0.662, "structure_is_from": "the Materials Project"}, {"formula": "C", "share_of_atoms": 0.021}], "energy_above_that_mixture_meV_per_atom": 26}, "structure": {"cell": {"a": 2.91, "c": 12.57}, "sites": [["V", "1a", 0, 0, 0], ["Mn", "1a", 0, 0, 0.3311], ["Mn", "1b", "1/3", "2/3", 0.4995], ["Mn", "1b", "1/3", "2/3", 0.827], ["Ga", "1a", 0, 0, 0.6636], ["Ga", "1b", "1/3", "2/3", 0.1658], ["C", "1c", "2/3", "1/3", 0.4154], ["C", "1c", "2/3", "1/3", 0.9133]], "relaxed_in": "r²SCAN", "before_relaxation": {"source": "a calculated one from the Open Quantum Materials Database", "space_group": "P3m1", "cell": {"a": 2.906, "c": 12.381}, "sites": [["V", "1a", 0, 0, 0], ["Mn", "1a", 0, 0, 0.3353], ["Mn", "1b", "1/3", "2/3", 0.5027], ["Mn", "1b", "1/3", "2/3", 0.8299], ["Ga", "1a", 0, 0, 0.6665], ["Ga", "1b", "1/3", "2/3", 0.1695], ["C", "1c", "2/3", "1/3", 0.4186], ["C", "1c", "2/3", "1/3", 0.909]]}}, "notes_on_the_results": {"notes": ["Through its 3 C, V shares edges with 3 Mn, and corners with 6 V (V–C–V 93°) and 3 Mn. Through their 3 C, Mn1 and Mn2 each share edges with 3 Mn, and corners with 9 Mn (Mn–C–Mn 94 to 180°). Through its 3 C, Mn3 shares edges with 3 V, and corners with 3 V and 6 Mn (Mn–C–Mn 93°). That count leaves out Ga.", "The formation energy is relative to bcc V, antiferromagnetic δ-Mn (lower in r²SCAN than its usual form), α-Ga and graphite.", "The magnetic order is undecided, since the lowest states are too close to rank with confidence.", "Its electrons could fill whole bands, but these overlap the next by at least 1.02 eV."]}, "run_times": {"relaxation_and_ground_state": ["The learned potential PET-OMat, first guess at the structure, which DFT may not use (8 atoms): 9 s on 4 vCPUs (AMD EPYC).", "r²SCAN single point, 13 runs (8 atoms): from 10 s (128 k-points, spin-polarised) to 30 s (972 k-points, spin-polarised) on 4 vCPUs (AMD EPYC), summing to 4.2 min.", "r²SCAN single point, 15 runs (spin-polarised): from 8 s (16 atoms, 392 k-points, light settings) to 32 s (16 atoms, 384 k-points, light settings) on 16 vCPUs, summing to 4.7 min.", "r²SCAN relaxation, 4 runs (spin-polarised): from 13 s (8 atoms, 441 k-points, 6 steps) to 37 s (16 atoms, 216 k-points, 6 steps) on 16 vCPUs (AMD EPYC), summing to 83 s.", "r²SCAN single point with band energies (16 atoms, 578 k-points, bands at 122 k-points, spin-polarised): 38 s on 16 vCPUs (AMD EPYC).", "Together these used 2.1 vCPU-hours."]}}